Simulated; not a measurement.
{"series": "A radical breaks one of a surface atom's bonds (the etchant: Cl; the surface: amorphous SiO₂ with 4.1 F per nm²; the site: 1; the atom's end groups at first: F; the atom that the radical attacks: the reacting one; the kind of bond: one to the solid; the earlier steps' gas: HF)", "what_changes": "the number of earlier steps on that atom", "about": "These values are gathered from the members' own records, and the series may have further members that aren't given here. A pair of members is compared in the methods that have both. The methods disagree on it if two put it in opposite orders, each by more than any stated margin, and it's otherwise too close to tell if one is within that margin. Signs are counted likewise. A percentage is null where the mean size is within the margin. Agreement between methods doesn't show that they're right.", "quantities": [{"quantity": "the barrier from the lowest earlier minimum on the surface to the saddle, in eV", "methods_and_checks": ["Plane-wave PAW DFT on slabs in the DFT code, with no zero-point terms. A learned potential proposed the structures, r²SCAN+rVV10 converged them, and any other method is a single point on those. For five abstractions of H from silanes and germane by H or Br atoms in the gas, whose measured activation energies are 0.03 to 0.22 eV, r²SCAN+rVV10 and HSE06-D3(BJ) gave no barrier, and CCSD(T) on r²SCAN+rVV10's paths was 67% too low, so all missed our mark. The highest step of one atom's removal didn't predict the measured activation energies of eight whole etches of Si and SiO₂, and missed our mark. Three of those, all by halogens or their atoms, had a stage for which no path to a stable product was found, and the other five were off by 0.8 eV on average (about 80%). RPBE has no dispersion term, so can put a state that dispersion binds, as it does a large adsorbed molecule, far too high. The methods' agreement is therefore also counted without it. A value “on a cluster” is a hybrid's on the slab, corrected to the named method on a cluster that is cut from it, and so isn't independent of that hybrid's."], "members": [{"member": "0, (*O)₃SiF, bond to *O (a back bond)", "note": "Its own record lists a doubt.", "r²SCAN+rVV10": 1.16, "CCSD(T) on a cluster": 1.6, "HSE06-D3(BJ)": 1.22, "rev-vdW-DF2": 1.02, "RPBE": 0.75, "ωB97M-V on a cluster": 1.37}, {"member": "1, (*O)₂SiF₂, bond to *O (a back bond)", "note": "Its own record lists a doubt.", "r²SCAN+rVV10": 1.28, "CCSD(T) on a cluster": 1.81, "HSE06-D3(BJ)": 1.41, "rev-vdW-DF2": 1.2, "RPBE": 1.2, "ωB97M-V": 1.53}, {"member": "2, (*O)SiF₃, bond to *O (a back bond)", "note": "Its own record lists a doubt.", "r²SCAN+rVV10": 1.4, "CCSD(T) on a cluster": 1.93, "HSE06-D3(BJ)": 1.54, "rev-vdW-DF2": 1.32, "RPBE": 1.21, "ωB97M-V on a cluster": 1.64}], "agreement": {"margin": 0.03, "all methods but CCSD(T) on a cluster and RPBE and ωB97M-V on a cluster": {"on_each_member's_sign": {"agree": 3, "disagree": 0}, "on_each_pair's_order": {"agree": 3, "disagree": 0}}, "all methods": {"on_each_member's_sign": {"agree": 3, "disagree": 0}, "on_each_pair's_order": {"agree": 2, "disagree": 0, "too_close_to_tell": 1}}, "HSE06-D3(BJ) against r²SCAN+rVV10": {"on_each_member's_sign": {"agree": 3, "disagree": 0}, "on_each_pair's_order": {"agree": 3, "disagree": 0}, "mean_difference": 0.11, "mean_absolute_difference_as_percent_of_the_mean_size": 8.6, "mean_absolute_difference_in_changes_between_members_as_percent_of_their_mean_size": 33.3}, "rev-vdW-DF2 against r²SCAN+rVV10": {"on_each_member's_sign": {"agree": 3, "disagree": 0}, "on_each_pair's_order": {"agree": 3, "disagree": 0}, "mean_difference": -0.1, "mean_absolute_difference_as_percent_of_the_mean_size": 7.8, "mean_absolute_difference_in_changes_between_members_as_percent_of_their_mean_size": 25.0}, "CCSD(T) on a cluster against r²SCAN+rVV10": {"on_each_member's_sign": {"agree": 3, "disagree": 0}, "on_each_pair's_order": {"agree": 3, "disagree": 0}, "mean_difference": 0.5, "mean_absolute_difference_as_percent_of_the_mean_size": 39.1, "mean_absolute_difference_in_changes_between_members_as_percent_of_their_mean_size": 37.5}, "RPBE against r²SCAN+rVV10": {"on_each_member's_sign": {"agree": 3, "disagree": 0}, "on_each_pair's_order": {"agree": 2, "disagree": 0, "too_close_to_tell": 1}, "mean_difference": -0.227, "mean_absolute_difference_as_percent_of_the_mean_size": 17.7, "mean_absolute_difference_in_changes_between_members_as_percent_of_their_mean_size": 137.5}, "ωB97M-V on a cluster against r²SCAN+rVV10": {"on_each_member's_sign": {"agree": 2, "disagree": 0}, "on_each_pair's_order": {"agree": 1, "disagree": 0}, "mean_difference": 0.225, "mean_absolute_difference_as_percent_of_the_mean_size": 17.6, "mean_absolute_difference_in_changes_between_members_as_percent_of_their_mean_size": 12.5}}}, {"quantity": "the largest rise on the whole way from the reactants to the products, any desorption included, in eV", "methods_and_checks": ["Plane-wave PAW DFT on slabs in the DFT code, with no zero-point terms. A learned potential proposed the structures, r²SCAN+rVV10 converged them, and any other method is a single point on those. For five abstractions of H from silanes and germane by H or Br atoms in the gas, whose measured activation energies are 0.03 to 0.22 eV, r²SCAN+rVV10 and HSE06-D3(BJ) gave no barrier, and CCSD(T) on r²SCAN+rVV10's paths was 67% too low, so all missed our mark. The highest step of one atom's removal didn't predict the measured activation energies of eight whole etches of Si and SiO₂, and missed our mark. Three of those, all by halogens or their atoms, had a stage for which no path to a stable product was found, and the other five were off by 0.8 eV on average (about 80%). RPBE has no dispersion term, so can put a state that dispersion binds, as it does a large adsorbed molecule, far too high. The methods' agreement is therefore also counted without it. A value “on a cluster” is a hybrid's on the slab, corrected to the named method on a cluster that is cut from it, and so isn't independent of that hybrid's."], "members": [{"member": "0, (*O)₃SiF, bond to *O (a back bond)", "note": "Its own record lists a doubt.", "r²SCAN+rVV10": 1.16, "CCSD(T) on a cluster": 1.6, "HSE06-D3(BJ)": 1.45, "rev-vdW-DF2": 1.02, "RPBE": 1.01, "ωB97M-V on a cluster": 1.87}, {"member": "1, (*O)₂SiF₂, bond to *O (a back bond)", "note": "Its own record lists a doubt.", "r²SCAN+rVV10": 1.28, "CCSD(T) on a cluster": 1.81, "HSE06-D3(BJ)": 1.41, "rev-vdW-DF2": 1.23, "RPBE": 1.29, "ωB97M-V": 1.53}, {"member": "2, (*O)SiF₃, bond to *O (a back bond)", "note": "Its own record lists a doubt.", "r²SCAN+rVV10": 1.75, "CCSD(T) on a cluster": 2.0, "HSE06-D3(BJ)": 1.72, "rev-vdW-DF2": 1.64, "RPBE": 1.39, "ωB97M-V on a cluster": 1.82}], "agreement": {"margin": 0.03, "all methods but CCSD(T) on a cluster and RPBE and ωB97M-V on a cluster": {"on_each_member's_sign": {"agree": 3, "disagree": 0}, "on_each_pair's_order": {"agree": 2, "disagree": 1}}, "all methods": {"on_each_member's_sign": {"agree": 3, "disagree": 0}, "on_each_pair's_order": {"agree": 1, "disagree": 2}}, "HSE06-D3(BJ) against r²SCAN+rVV10": {"on_each_member's_sign": {"agree": 3, "disagree": 0}, "on_each_pair's_order": {"agree": 2, "disagree": 1}, "mean_difference": 0.13, "mean_absolute_difference_as_percent_of_the_mean_size": 10.7, "mean_absolute_difference_in_changes_between_members_as_percent_of_their_mean_size": 54.2}, "rev-vdW-DF2 against r²SCAN+rVV10": {"on_each_member's_sign": {"agree": 3, "disagree": 0}, "on_each_pair's_order": {"agree": 3, "disagree": 0}, "mean_difference": -0.1, "mean_absolute_difference_as_percent_of_the_mean_size": 7.2, "mean_absolute_difference_in_changes_between_members_as_percent_of_their_mean_size": 15.3}, "CCSD(T) on a cluster against r²SCAN+rVV10": {"on_each_member's_sign": {"agree": 3, "disagree": 0}, "on_each_pair's_order": {"agree": 3, "disagree": 0}, "mean_difference": 0.407, "mean_absolute_difference_as_percent_of_the_mean_size": 29.1, "mean_absolute_difference_in_changes_between_members_as_percent_of_their_mean_size": 47.5}, "RPBE against r²SCAN+rVV10": {"on_each_member's_sign": {"agree": 3, "disagree": 0}, "on_each_pair's_order": {"agree": 3, "disagree": 0}, "mean_difference": -0.167, "mean_absolute_difference_as_percent_of_the_mean_size": 12.4, "mean_absolute_difference_in_changes_between_members_as_percent_of_their_mean_size": 62.7}, "ωB97M-V on a cluster against r²SCAN+rVV10": {"on_each_member's_sign": {"agree": 2, "disagree": 0}, "on_each_pair's_order": {"agree": 0, "disagree": 1}, "mean_difference": 0.39, "mean_absolute_difference_as_percent_of_the_mean_size": 26.8, "mean_absolute_difference_in_changes_between_members_as_percent_of_their_mean_size": 108.5}}}, {"quantity": "the saddle's energy from the gas, in eV", "methods_and_checks": ["Plane-wave PAW DFT on slabs in the DFT code, with no zero-point terms. A learned potential proposed the structures, r²SCAN+rVV10 converged them, and any other method is a single point on those. For five abstractions of H from silanes and germane by H or Br atoms in the gas, whose measured activation energies are 0.03 to 0.22 eV, r²SCAN+rVV10 and HSE06-D3(BJ) gave no barrier, and CCSD(T) on r²SCAN+rVV10's paths was 67% too low, so all missed our mark. The highest step of one atom's removal didn't predict the measured activation energies of eight whole etches of Si and SiO₂, and missed our mark. Three of those, all by halogens or their atoms, had a stage for which no path to a stable product was found, and the other five were off by 0.8 eV on average (about 80%). RPBE has no dispersion term, so can put a state that dispersion binds, as it does a large adsorbed molecule, far too high. The methods' agreement is therefore also counted without it. A value “on a cluster” is a hybrid's on the slab, corrected to the named method on a cluster that is cut from it, and so isn't independent of that hybrid's."], "members": [{"member": "0, (*O)₃SiF, bond to *O (a back bond)", "note": "Its own record lists a doubt.", "r²SCAN+rVV10": 0.78, "CCSD(T) on a cluster": 1.41, "HSE06-D3(BJ)": 0.97, "rev-vdW-DF2": 0.65, "RPBE": 1.01, "ωB97M-V on a cluster": 1.13}, {"member": "1, (*O)₂SiF₂, bond to *O (a back bond)", "note": "Its own record lists a doubt.", "r²SCAN+rVV10": 0.91, "CCSD(T) on a cluster": 1.51, "HSE06-D3(BJ)": 1.11, "rev-vdW-DF2": 0.85, "RPBE": 1.29, "ωB97M-V": 1.22}, {"member": "2, (*O)SiF₃, bond to *O (a back bond)", "note": "Its own record lists a doubt.", "r²SCAN+rVV10": 1.11, "CCSD(T) on a cluster": 1.75, "HSE06-D3(BJ)": 1.35, "rev-vdW-DF2": 1.04, "RPBE": 1.39, "ωB97M-V on a cluster": 1.44}], "agreement": {"margin": 0.03, "all methods but CCSD(T) on a cluster and RPBE and ωB97M-V on a cluster": {"on_each_member's_sign": {"agree": 3, "disagree": 0}, "on_each_pair's_order": {"agree": 3, "disagree": 0}}, "all methods": {"on_each_member's_sign": {"agree": 3, "disagree": 0}, "on_each_pair's_order": {"agree": 3, "disagree": 0}}, "HSE06-D3(BJ) against r²SCAN+rVV10": {"on_each_member's_sign": {"agree": 3, "disagree": 0}, "on_each_pair's_order": {"agree": 3, "disagree": 0}, "mean_difference": 0.21, "mean_absolute_difference_as_percent_of_the_mean_size": 22.5, "mean_absolute_difference_in_changes_between_members_as_percent_of_their_mean_size": 15.2}, "rev-vdW-DF2 against r²SCAN+rVV10": {"on_each_member's_sign": {"agree": 3, "disagree": 0}, "on_each_pair's_order": {"agree": 3, "disagree": 0}, "mean_difference": -0.0867, "mean_absolute_difference_as_percent_of_the_mean_size": 9.3, "mean_absolute_difference_in_changes_between_members_as_percent_of_their_mean_size": 21.2}, "CCSD(T) on a cluster against r²SCAN+rVV10": {"on_each_member's_sign": {"agree": 3, "disagree": 0}, "on_each_pair's_order": {"agree": 3, "disagree": 0}, "mean_difference": 0.623, "mean_absolute_difference_as_percent_of_the_mean_size": 66.8, "mean_absolute_difference_in_changes_between_members_as_percent_of_their_mean_size": 12.1}, "RPBE against r²SCAN+rVV10": {"on_each_member's_sign": {"agree": 3, "disagree": 0}, "on_each_pair's_order": {"agree": 3, "disagree": 0}, "mean_difference": 0.297, "mean_absolute_difference_as_percent_of_the_mean_size": 31.8, "mean_absolute_difference_in_changes_between_members_as_percent_of_their_mean_size": 45.5}, "ωB97M-V on a cluster against r²SCAN+rVV10": {"on_each_member's_sign": {"agree": 2, "disagree": 0}, "on_each_pair's_order": {"agree": 1, "disagree": 0}, "mean_difference": 0.34, "mean_absolute_difference_as_percent_of_the_mean_size": 36.0, "mean_absolute_difference_in_changes_between_members_as_percent_of_their_mean_size": 6.1}}}, {"quantity": "the adsorption energy, in eV", "methods_and_checks": ["Plane-wave PAW DFT on slabs in the DFT code, with no zero-point terms. A learned potential proposed the structures, r²SCAN+rVV10 converged them, and any other method is a single point on those. For five abstractions of H from silanes and germane by H or Br atoms in the gas, whose measured activation energies are 0.03 to 0.22 eV, r²SCAN+rVV10 and HSE06-D3(BJ) gave no barrier, and CCSD(T) on r²SCAN+rVV10's paths was 67% too low, so all missed our mark. The highest step of one atom's removal didn't predict the measured activation energies of eight whole etches of Si and SiO₂, and missed our mark. Three of those, all by halogens or their atoms, had a stage for which no path to a stable product was found, and the other five were off by 0.8 eV on average (about 80%). RPBE has no dispersion term, so can put a state that dispersion binds, as it does a large adsorbed molecule, far too high. The methods' agreement is therefore also counted without it. A value “on a cluster” is a hybrid's on the slab, corrected to the named method on a cluster that is cut from it, and so isn't independent of that hybrid's."], "members": [{"member": "0, (*O)₃SiF, bond to *O (a back bond)", "note": "Its own record lists a doubt.", "r²SCAN+rVV10": -0.37, "CCSD(T) on a cluster": -0.19, "HSE06-D3(BJ)": -0.25, "rev-vdW-DF2": -0.37, "RPBE": 0.26, "ωB97M-V on a cluster": -0.24}, {"member": "1, (*O)₂SiF₂, bond to *O (a back bond)", "note": "Its own record lists a doubt.", "r²SCAN+rVV10": -0.37, "CCSD(T) on a cluster": -0.3, "HSE06-D3(BJ)": -0.3, "rev-vdW-DF2": -0.36, "RPBE": 0.08, "ωB97M-V": -0.31}, {"member": "2, (*O)SiF₃, bond to *O (a back bond)", "note": "Its own record lists a doubt.", "r²SCAN+rVV10": -0.29, "CCSD(T) on a cluster": -0.18, "HSE06-D3(BJ)": -0.19, "rev-vdW-DF2": -0.28, "RPBE": 0.18, "ωB97M-V on a cluster": -0.2}], "agreement": {"margin": 0.03, "all methods but CCSD(T) on a cluster and RPBE and ωB97M-V on a cluster": {"on_each_member's_sign": {"agree": 3, "disagree": 0}, "on_each_pair's_order": {"agree": 2, "disagree": 0, "too_close_to_tell": 1}}, "all methods": {"on_each_member's_sign": {"agree": 0, "disagree": 3}, "on_each_pair's_order": {"agree": 1, "disagree": 1, "too_close_to_tell": 1}}, "HSE06-D3(BJ) against r²SCAN+rVV10": {"on_each_member's_sign": {"agree": 3, "disagree": 0}, "on_each_pair's_order": {"agree": 2, "disagree": 0, "too_close_to_tell": 1}, "mean_difference": 0.0967, "mean_absolute_difference_as_percent_of_the_mean_size": 28.2, "mean_absolute_difference_in_changes_between_members_as_percent_of_their_mean_size": 62.5}, "rev-vdW-DF2 against r²SCAN+rVV10": {"on_each_member's_sign": {"agree": 3, "disagree": 0}, "on_each_pair's_order": {"agree": 2, "disagree": 0, "too_close_to_tell": 1}, "mean_difference": 0.00667, "mean_absolute_difference_as_percent_of_the_mean_size": 1.9, "mean_absolute_difference_in_changes_between_members_as_percent_of_their_mean_size": 12.5}, "CCSD(T) on a cluster against r²SCAN+rVV10": {"on_each_member's_sign": {"agree": 3, "disagree": 0}, "on_each_pair's_order": {"agree": 1, "disagree": 0, "too_close_to_tell": 2}, "mean_difference": 0.12, "mean_absolute_difference_as_percent_of_the_mean_size": 35.0, "mean_absolute_difference_in_changes_between_members_as_percent_of_their_mean_size": 137.5}, "RPBE against r²SCAN+rVV10": {"on_each_member's_sign": {"agree": 0, "disagree": 3}, "on_each_pair's_order": {"agree": 1, "disagree": 1, "too_close_to_tell": 1}, "mean_difference": 0.517, "mean_absolute_difference_as_percent_of_the_mean_size": 150.5, "mean_absolute_difference_in_changes_between_members_as_percent_of_their_mean_size": 225.0}, "ωB97M-V on a cluster against r²SCAN+rVV10": {"on_each_member's_sign": {"agree": 2, "disagree": 0}, "on_each_pair's_order": {"agree": 1, "disagree": 0}, "mean_difference": 0.11, "mean_absolute_difference_as_percent_of_the_mean_size": 33.3, "mean_absolute_difference_in_changes_between_members_as_percent_of_their_mean_size": 50.0}}}, {"quantity": "the reaction energy, in eV", "methods_and_checks": ["Plane-wave PAW DFT on slabs in the DFT code, with no zero-point terms. A learned potential proposed the structures, r²SCAN+rVV10 converged them, and any other method is a single point on those. For five abstractions of H from silanes and germane by H or Br atoms in the gas, whose measured activation energies are 0.03 to 0.22 eV, r²SCAN+rVV10 and HSE06-D3(BJ) gave no barrier, and CCSD(T) on r²SCAN+rVV10's paths was 67% too low, so all missed our mark. The highest step of one atom's removal didn't predict the measured activation energies of eight whole etches of Si and SiO₂, and missed our mark. Three of those, all by halogens or their atoms, had a stage for which no path to a stable product was found, and the other five were off by 0.8 eV on average (about 80%). RPBE has no dispersion term, so can put a state that dispersion binds, as it does a large adsorbed molecule, far too high. The methods' agreement is therefore also counted without it. A value “on a cluster” is a hybrid's on the slab, corrected to the named method on a cluster that is cut from it, and so isn't independent of that hybrid's."], "members": [{"member": "0, (*O)₃SiF, bond to *O (a back bond)", "note": "Its own record lists a doubt. It's to the lowest product found, which is at another bond or site than the path. The path's own is +0.76 eV in r²SCAN+rVV10.", "r²SCAN+rVV10": 0.17, "CCSD(T) on a cluster": 0.47, "HSE06-D3(BJ)": 0.17, "rev-vdW-DF2": 0.17, "RPBE": -0.08, "ωB97M-V on a cluster": 0.28}, {"member": "1, (*O)₂SiF₂, bond to *O (a back bond)", "note": "Its own record lists a doubt. It's to the lowest product found, which is at another bond or site than the path. The path's own is +0.88 eV in r²SCAN+rVV10.", "r²SCAN+rVV10": 0.83, "CCSD(T) on a cluster": 1.23, "HSE06-D3(BJ)": 0.96, "rev-vdW-DF2": 0.91, "RPBE": 1.14, "ωB97M-V": 1.01}, {"member": "2, (*O)SiF₃, bond to *O (a back bond)", "note": "Its own record lists a doubt.", "r²SCAN+rVV10": 1.46, "CCSD(T) on a cluster": 1.82, "HSE06-D3(BJ)": 1.53, "rev-vdW-DF2": 1.36, "RPBE": 0.63, "ωB97M-V on a cluster": 1.62}], "agreement": {"margin": 0.03, "all methods but CCSD(T) on a cluster and RPBE and ωB97M-V on a cluster": {"on_each_member's_sign": {"agree": 3, "disagree": 0}, "on_each_pair's_order": {"agree": 3, "disagree": 0}}, "all methods": {"on_each_member's_sign": {"agree": 2, "disagree": 1}, "on_each_pair's_order": {"agree": 2, "disagree": 1}}, "HSE06-D3(BJ) against r²SCAN+rVV10": {"on_each_member's_sign": {"agree": 3, "disagree": 0}, "on_each_pair's_order": {"agree": 3, "disagree": 0}, "mean_difference": 0.0667, "mean_absolute_difference_as_percent_of_the_mean_size": 8.1, "mean_absolute_difference_in_changes_between_members_as_percent_of_their_mean_size": 10.1}, "rev-vdW-DF2 against r²SCAN+rVV10": {"on_each_member's_sign": {"agree": 3, "disagree": 0}, "on_each_pair's_order": {"agree": 3, "disagree": 0}, "mean_difference": -0.00667, "mean_absolute_difference_as_percent_of_the_mean_size": 7.3, "mean_absolute_difference_in_changes_between_members_as_percent_of_their_mean_size": 14.0}, "CCSD(T) on a cluster against r²SCAN+rVV10": {"on_each_member's_sign": {"agree": 3, "disagree": 0}, "on_each_pair's_order": {"agree": 3, "disagree": 0}, "mean_difference": 0.353, "mean_absolute_difference_as_percent_of_the_mean_size": 43.1, "mean_absolute_difference_in_changes_between_members_as_percent_of_their_mean_size": 7.8}, "RPBE against r²SCAN+rVV10": {"on_each_member's_sign": {"agree": 2, "disagree": 1}, "on_each_pair's_order": {"agree": 2, "disagree": 1}, "mean_difference": -0.257, "mean_absolute_difference_as_percent_of_the_mean_size": 56.5, "mean_absolute_difference_in_changes_between_members_as_percent_of_their_mean_size": 88.4}, "ωB97M-V on a cluster against r²SCAN+rVV10": {"on_each_member's_sign": {"agree": 2, "disagree": 0}, "on_each_pair's_order": {"agree": 1, "disagree": 0}, "mean_difference": 0.135, "mean_absolute_difference_as_percent_of_the_mean_size": 16.6, "mean_absolute_difference_in_changes_between_members_as_percent_of_their_mean_size": 3.9}}}]}